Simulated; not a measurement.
{"formula": "Cd", "space_group": "P6_3/mmc", "property": "sound speeds, the Debye temperature, and rough estimates of the thermal conductivity", "method": {"name": "Christoffel's equation for sound, starting from the crystal as relaxed in OFR2", "program": "VASP 6.6.1", "run_in": "OFR2", "by_quantity": ["Debye temperature, longitudinal speed of sound, transverse speed of sound: OFR2, from the elastic constants"], "in_general": "The elastic constants, from strained cells in the ground state's own method, give the speeds and the Debye temperature. Cahill's model gives the conductivity of a glass, and Slack's formula a rough one for the crystal, with no scattering calculated and the anharmonicity guessed from Poisson's ratio. In our test on 51 measured crystals, with r²SCAN's elastic constants, Slack's was typically off by a factor of 2.6, either way. The ground state's own program gives the stresses. Our own scripts fit the elastic constants to them, and apply the published formulas."}, "structure": {"cell": {"a": 2.934, "c": 5.713}, "sites": [["Cd", "2c", "1/3", "2/3", 0.25]], "relaxed_in": "OFR2", "starting_structure": "a measured one from the Crystallography Open Database"}, "values": {"longitudinal_sound_speed_of_a_polycrystal_in_km/s": 3.12, "shear_sound_speed_of_a_polycrystal_in_km/s": 1.66, "Debye_mean_of_the_sound_speeds_in_km/s": 1.77, "highest_sound_speed_in_any_direction_in_km/s": 3.9, "lowest_sound_speed_in_any_direction_in_km/s": 1.38, "acoustic_impedance_of_a_polycrystal_in_MRayl": 27.3, "Debye_temperature_from_the_elastic_constants_in_K": 190, "least_lattice_thermal_conductivity_at_300_K_by_Cahill's_model_in_W/(m_K)": 0.45, "lattice_thermal_conductivity_at_300_K_by_Slack's_formula_in_W/(m_K)": null}, "notes_on_the_results": {"notes": ["Sound, from the elastic constants by VASP's OFR2: in a polycrystal 3.12 km/s lengthwise and 1.66 in shear, from a bulk modulus of 53.1 GPa, a shear modulus of 24.1 GPa and a density of 8.77 g/cm³. Its acoustic impedance is 27.3 MRayl.", "The three waves' speeds in km/s are 3.90, 2.13 and 1.38 along a; 2.27, 1.38 and 1.38 along c. Over all directions they range from 1.38 to 3.90.", "Debye temperature: 190 K, from a mean speed of 1.77 km/s, which is over the single crystal's directions and weights the slowest waves most.", "Cahill's model gives 0.45 W/(m K) at 300 K for the conductivity that its lattice would have as a glass, which is roughly the least that it could have.", "In OFR2 it is a metal, whose electrons carry and scatter heat, so Slack's estimate is left out."]}, "run_times": {"this_calculation": ["The learned potential PET-OMat, finite-difference Hessian to precondition DFT's relaxation, 4 runs (2 atoms): 1 to 7 s each on 4 vCPUs (Intel Xeon), summing to 16 s.", "VASP, OFR2 relaxation in a fixed cell for the elastic constants, 2 runs (2 atoms, 11,760 k-points, 1 step): 2.2 to 5.1 min each on 16 vCPUs (AMD EPYC).", "VASP, OFR2 relaxation in a fixed cell for the elastic constants, 2 runs (2 atoms, 11,760 k-points, 3 steps): 28 to 34 min each on 32 vCPUs.", "Together these used 35 vCPU-hours."]}}